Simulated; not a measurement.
{"material": "amorphous Nb₂O₅ on InGaAs₂", "family": "amorphous insulators on silicon, germanium and other cubic channels", "design": {"channel": "InGaAs2", "host": "Nb", "guest": null, "share": 0.4, "nitrogen": 0}, "what": "one periodic stack of amorphous Nb₂O₅ and InGaAs₂(001), with two interfaces", "formula": "Ga24In24Nb40As40O112", "method": "A stack is periodic, with two abrupt interfaces on InGaAs₂(001), and has no native oxide, interlayer, hydrogen or fixed charge. Both of the channel's faces end in Ga and In. The insulator has just enough extra anions to take the electrons of the faces' cut bonds. The channel is an unstrained, ordered cell of eight atoms, and not a random alloy. The insulator was melted and quenched between the faces by the learned potential PET-MAD, with every mass set to 25 u, under restraints that keep the channel whole, its back bonds free of anions, the anions apart and the film unpolarised. Then r²SCAN relaxed it for up to about eight steps at one k-point, with the channel's inner planes held, and lined up the two sides by the potentials at their atoms. The insulator's edges are medians over 6 cells of the glass alone, which PET-MAD quenched and r²SCAN relaxed. They are from PBE0 with 1/ε∞ of exact exchange, in one snapshot of PET-MAD's zero-point and 300 K vibrations. The channel's edges are HSE06's at r²SCAN's lattice, with the valence edge raised as spin–orbit coupling raises r²SCAN's. The code is our DFT code, but for the channel's lattice and spin–orbit shift and the glass's ε∞, which are VASP's.", "check_against_measurements": {"summary": "This method failed its check, against internal photoemission from one group on 12 channels and photoemission from seven groups on silicon. Between channels, a change in the insulator's conduction edge over the channel's valence edge was 0.68 eV off (root mean square), where 0.5 was allowed and predicting no change gives 0.70. A change of insulator was 0.69 eV off for electrons, against 0.64, and 0.87 for holes, against 0.92. Without silica, both were about twice as far off as predicting no change. Against internal photoemission, the conduction edges of insulators other than silica lay 0.5 eV too low on silicon, on average, and 0.5 eV too high on germanium. Barriers for holes were 0.7 eV too high on average, and Al₂O₃'s and HfO₂'s on silicon 0.9 to 2.3 eV too high. Nine of the alloy channels weren't compared, SiGe among them. The channel's gap, which the barrier for electrons subtracts, is unchecked, as are the density, the permittivity and the bonds.", "properties": {}}, "caveats": ["The potential feels no long-range field, and it sets where the ions near the interface end up, and so the interface's dipole. Melting eight pairs again in r²SCAN moved their mean barriers by up to 0.7 eV, and the standard errors leave that out.", "A stack has a gap if r²SCAN gives it over 0.3 eV at its one k-point. The others are averaged in, and the mean is unsound if they are the majority.", "By our own rule, a cell is partly crystallised if its cations' strongest Bragg peak is over half a perfect crystal's. Glassy ones have 0.15 to 0.4 of it, and some lie between.", "The hybrid's gaps of these glasses can miss those of real films by about 2 eV either way. Silica's is 9.9 eV against a measured 8.9 (Afanas'ev and Stesmans, 2000)."], "this_stack": {"electron_barrier_ev": 1.879, "hole_barrier_ev": 2.869, "r2scan_gap_at_one_k_point_ev": 1.528}, "mean_of_all_stacks": {"electron_barrier_ev": 1.499, "hole_barrier_ev": 3.249, "percent_with_a_gap": 90.0}, "partly_crystallised": false, "strongest_bragg_peak_of_the_cations": 0.316, "mean_atom_of_the_channel_faces": {"bonds_to_insulator_anions": 2.25, "bonds_to_insulator_cations": 0.062, "bonds_along_the_face": 0.0, "share_with_under_four_bonds": 0.0}, "largest_force_left_ev_angstrom": 0.098, "quench_ps": 14.1, "structure_from_learned_potential": {"lattice_angstrom": [[11.782, 0.0, 0.0], [0.0, 11.782, 0.0], [0.0, 0.0, 38.758]], "sites_fractional": [["Ga", 0.9779, 0.9578, 0.3852], ["In", 0.2876, 0.2726, 0.3818], ["Ga", 0.0051, 0.5093, 0.3732], ["In", 0.2105, 0.7073, 0.3816], ["Ga", 0.5096, 0.0201, 0.3715], ["In", 0.7959, 0.2819, 0.3684], ["Ga", 0.527, 0.5496, 0.3794], ["In", 0.7681, 0.7548, 0.3752], ["As", 0.1284, 0.3741, 0.3426], ["As", 0.3822, 0.1345, 0.3376], ["As", 0.1122, 0.8667, 0.3441], ["As", 0.387, 0.6406, 0.3424], ["As", 0.6096, 0.3806, 0.3434], ["As", 0.9061, 0.1187, 0.3429], ["As", 0.6179, 0.875, 0.3414], ["As", 0.8892, 0.6288, 0.3356], ["Ga", 0.011, 0.2512, 0.3041], ["In", 0.2441, 0.9962, 0.3049], ["Ga", 0.0039, 0.7557, 0.3019], ["In", 0.2562, 0.5039, 0.3043], ["Ga", 0.5027, 0.2552, 0.3023], ["In", 0.7555, 0.0056, 0.305], ["Ga", 0.5017, 0.7564, 0.3029], ["In", 0.7467, 0.4992, 0.3032], ["As", 0.1151, 0.125, 0.266], ["As", 0.385, 0.375, 0.266], ["As", 0.1151, 0.625, 0.266], ["As", 0.385, 0.875, 0.266], ["As", 0.6151, 0.125, 0.266], ["As", 0.885, 0.375, 0.266], ["As", 0.6151, 0.625, 0.266], ["As", 0.885, 0.875, 0.266], ["Ga", 0.0, 0.0, 0.228], ["In", 0.25, 0.25, 0.228], ["Ga", 0.0, 0.5, 0.228], ["In", 0.25, 0.75, 0.228], ["Ga", 0.5, 0.0, 0.228], ["In", 0.75, 0.25, 0.228], ["Ga", 0.5, 0.5, 0.228], ["In", 0.75, 0.75, 0.228], ["As", 0.1151, 0.375, 0.19], ["As", 0.385, 0.125, 0.19], ["As", 0.1151, 0.875, 0.19], ["As", 0.385, 0.625, 0.19], ["As", 0.6151, 0.375, 0.19], ["As", 0.885, 0.125, 0.19], ["As", 0.6151, 0.875, 0.19], ["As", 0.885, 0.625, 0.19], ["Ga", 0.0, 0.25, 0.152], ["In", 0.25, 0.0, 0.152], ["Ga", 0.0, 0.75, 0.152], ["In", 0.25, 0.5, 0.152], ["Ga", 0.5, 0.25, 0.152], ["In", 0.75, 0.0, 0.152], ["Ga", 0.5, 0.75, 0.152], ["In", 0.75, 0.5, 0.152], ["As", 0.1151, 0.125, 0.114], ["As", 0.385, 0.375, 0.114], ["As", 0.1151, 0.625, 0.114], ["As", 0.385, 0.875, 0.114], ["As", 0.6151, 0.125, 0.114], ["As", 0.885, 0.375, 0.114], ["As", 0.6151, 0.625, 0.114], ["As", 0.885, 0.875, 0.114], ["Ga", 0.9911, 0.0029, 0.0771], ["In", 0.2454, 0.2558, 0.0763], ["Ga", 0.9966, 0.5004, 0.0772], ["In", 0.2484, 0.7487, 0.077], ["Ga", 0.5007, 0.0062, 0.0771], ["In", 0.7389, 0.2592, 0.0748], ["Ga", 0.4968, 0.5061, 0.0758], ["In", 0.7485, 0.75, 0.0758], ["As", 0.1041, 0.3758, 0.0386], ["As", 0.3965, 0.1426, 0.0408], ["As", 0.1044, 0.8702, 0.0414], ["As", 0.3664, 0.6138, 0.0378], ["As", 0.6141, 0.3956, 0.0359], ["As", 0.8656, 0.1166, 0.0392], ["As", 0.6128, 0.8809, 0.0387], ["As", 0.8808, 0.6174, 0.0383], ["Ga", 0.0041, 0.2247, 0.007], ["In", 0.2477, 0.0108, 0.0163], ["Ga", 0.0226, 0.7204, 0.0046], ["In", 0.2333, 0.483, 0.9942], ["Ga", 0.4684, 0.3004, 0.0006], ["In", 0.7638, 0.9712, 0.9958], ["Ga", 0.4584, 0.7734, 0.0115], ["In", 0.7704, 0.4896, 0.9927], ["O", 0.7799, 0.9051, 0.7882], ["O", 0.0538, 0.0975, 0.6037], ["O", 0.1161, 0.5383, 0.7607], ["O", 0.483, 0.6339, 0.4913], ["Nb", 0.34, 0.9058, 0.4424], ["Nb", 0.9732, 0.6188, 0.8558], ["Nb", 0.4589, 0.5061, 0.4662], ["Nb", 0.6028, 0.5839, 0.7518], ["O", 0.4451, 0.8482, 0.4719], ["O", 0.045, 0.4896, 0.8912], ["O", 0.0516, 0.0177, 0.4225], ["O", 0.8806, 0.7127, 0.8289], ["O", 0.1731, 0.3129, 0.608], ["O", 0.2692, 0.7307, 0.7596], ["O", 0.5784, 0.9982, 0.5816], ["Nb", 0.3194, 0.0616, 0.5419], ["O", 0.1472, 0.4497, 0.9444], ["Nb", 0.061, 0.9573, 0.813], ["O", 0.5947, 0.1276, 0.3951], ["O", 0.9928, 0.2232, 0.9584], ["O", 0.6905, 0.2249, 0.5967], ["Nb", 0.1672, 0.3822, 0.8992], ["O", 0.1128, 0.6803, 0.8494], ["O", 0.2432, 0.6383, 0.9066], ["Nb", 0.4705, 0.7835, 0.5198], ["O", 0.8436, 0.7761, 0.7303], ["O", 0.9171, 0.4988, 0.9582], ["O", 0.3482, 0.713, 0.8547], ["Nb", 0.3805, 0.924, 0.9465], ["O", 0.0058, 0.8492, 0.7846], ["O", 0.4283, 0.3, 0.4149], ["O", 0.6079, 0.4283, 0.4504], ["O", 0.717, 0.4129, 0.6314], ["O", 0.5414, 0.231, 0.9632], ["O", 0.7349, 0.3023, 0.4188], ["O", 0.1477, 0.0891, 0.7994], ["O", 0.5853, 0.1943, 0.4678], ["Nb", 0.7074, 0.0835, 0.5764], ["O", 0.6108, 0.7094, 0.7153], ["O", 0.4793, 0.7618, 0.9627], ["O", 0.6354, 0.0741, 0.8161], ["O", 0.6772, 0.271, 0.8978], ["O", 0.0452, 0.0183, 0.9201], ["O", 0.5408, 0.7792, 0.6122], ["Nb", 0.4459, 0.4114, 0.8133], ["Nb", 0.2112, 0.7796, 0.8799], ["Nb", 0.5768, 0.2503, 0.4247], ["O", 0.9048, 0.3544, 0.759], ["O", 0.8366, 0.9106, 0.9036], ["Nb", 0.1321, 0.1855, 0.5788], ["O", 0.4066, 0.6421, 0.6501], ["Nb", 0.8382, 0.753, 0.7801], ["O", 0.6737, 0.5978, 0.3971], ["Nb", 0.7466, 0.7326, 0.6935], ["O", 0.6887, 0.685, 0.7809], ["O", 0.5198, 0.982, 0.937], ["O", 0.4736, 0.5084, 0.8493], ["Nb", 0.8453, 0.2544, 0.7217], ["O", 0.1073, 0.3347, 0.7866], ["O", 0.5425, 0.9926, 0.6549], ["O", 0.6987, 0.2835, 0.6997], ["Nb", 0.9085, 0.1943, 0.5164], ["Nb", 0.271, 0.5872, 0.7528], ["Nb", 0.3807, 0.5907, 0.8826], ["O", 0.6611, 0.394, 0.5485], ["Nb", 0.3102, 0.3181, 0.5049], ["O", 0.1953, 0.2349, 0.9194], ["O", 0.9344, 0.1667, 0.6997], ["O", 0.1033, 0.5879, 0.3985], ["O", 0.2621, 0.544, 0.7047], ["Nb", 0.4596, 0.6471, 0.6019], ["O", 0.8556, 0.8799, 0.398], ["O", 0.3327, 0.2813, 0.8117], ["Nb", 0.6278, 0.2909, 0.51], ["Nb", 0.7829, 0.0618, 0.7996], ["O", 0.875, 0.3964, 0.6924], ["O", 0.2988, 0.1283, 0.5845], ["O", 0.2689, 0.3467, 0.5483], ["O", 0.2491, 0.0207, 0.4635], ["O", 0.3241, 0.5311, 0.5954], ["Nb", 0.6777, 0.9442, 0.9135], ["O", 0.7625, 0.3262, 0.9694], ["O", 0.483, 0.3713, 0.5014], ["O", 0.9263, 0.9415, 0.9737], ["O", 0.1691, 0.2086, 0.4151], ["O", 0.9593, 0.7324, 0.96], ["O", 0.9014, 0.6018, 0.7692], ["O", 0.1212, 0.6218, 0.9808], ["O", 0.7283, 0.8361, 0.6582], ["Nb", 0.6209, 0.3751, 0.595], ["Nb", 0.115, 0.1303, 0.9458], ["O", 0.8732, 0.4365, 0.3907], ["O", 0.4459, 0.5753, 0.7337], ["O", 0.7309, 0.0715, 0.95], ["O", 0.9284, 0.0269, 0.8259], ["O", 0.0102, 0.2542, 0.5474], ["Nb", 0.9859, 0.4716, 0.7785], ["O", 0.7923, 0.2058, 0.8325], ["O", 0.8312, 0.5399, 0.4565], ["O", 0.6073, 0.8185, 0.5288], ["O", 0.5461, 0.2894, 0.8342], ["O", 0.3304, 0.8636, 0.9053], ["O", 0.2539, 0.7892, 0.4271], ["O", 0.6264, 0.804, 0.8965], ["O", 0.9844, 0.1443, 0.4775], ["O", 0.4464, 0.5507, 0.42], ["O", 0.3449, 0.4053, 0.6542], ["O", 0.4138, 0.9624, 0.4046], ["Nb", 0.6821, 0.2264, 0.9441], ["O", 0.6975, 0.8425, 0.957], ["O", 0.3751, 0.9139, 0.5352], ["O", 0.4119, 0.6965, 0.5579], ["O", 0.1668, 0.0799, 0.5351], ["O", 0.1261, 0.2899, 0.8578], ["O", 0.1029, 0.8113, 0.9141], ["Nb", 0.4072, 0.5281, 0.683], ["O", 0.1908, 0.2489, 0.4822], ["Nb", 0.6537, 0.1944, 0.8522], ["O", 0.9305, 0.6602, 0.9011], ["O", 0.2701, 0.0366, 0.9529], ["O", 0.9632, 0.4858, 0.8271], ["O", 0.6098, 0.1693, 0.5353], ["Nb", 0.1802, 0.243, 0.8147], ["O", 0.3605, 0.3792, 0.9797], ["O", 0.3017, 0.4362, 0.8833], ["O", 0.3505, 0.8791, 0.9947], ["O", 0.5014, 0.6167, 0.9116], ["O", 0.8278, 0.0829, 0.5395], ["Nb", 0.1269, 0.1214, 0.4513], ["Nb", 0.0254, 0.5774, 0.9385], ["Nb", 0.6227, 0.9151, 0.6272], ["O", 0.6842, 0.5967, 0.9589], ["O", 0.3331, 0.5003, 0.7921], ["O", 0.5566, 0.4576, 0.7823], ["Nb", 0.7281, 0.4311, 0.6809], ["O", 0.7913, 0.2887, 0.4995], ["O", 0.7666, 0.0004, 0.6116], ["O", 0.1297, 0.1266, 0.9964], ["O", 0.6415, 0.0557, 0.8822], ["Nb", 0.6078, 0.7116, 0.9386], ["O", 0.5535, 0.4685, 0.6812], ["O", 0.4688, 0.3254, 0.5968], ["Nb", 0.7513, 0.4782, 0.4252], ["O", 0.311, 0.4572, 0.4757], ["O", 0.7762, 0.5987, 0.6722], ["O", 0.3833, 0.1686, 0.5121], ["O", 0.7084, 0.503, 0.7305], ["O", 0.1522, 0.8989, 0.8488], ["Nb", 0.3177, 0.3833, 0.6074], ["O", 0.5668, 0.5393, 0.5958], ["O", 0.7963, 0.1388, 0.7595], ["Nb", 0.9601, 0.8756, 0.9323]]}, "structure_after_r2scan": {"lattice_angstrom": [[11.782, 0.0, 0.0], [0.0, 11.782, 0.0], [0.0, 0.0, 38.758]], "sites_fractional": [["Ga", 0.9732, 0.9497, 0.384], ["In", 0.2853, 0.264, 0.3851], ["Ga", 0.0052, 0.5064, 0.3736], ["In", 0.2099, 0.6998, 0.3805], ["Ga", 0.5099, 0.0133, 0.3704], ["In", 0.799, 0.2798, 0.3677], ["Ga", 0.5276, 0.5394, 0.3785], ["In", 0.7632, 0.7482, 0.3766], ["As", 0.1283, 0.3673, 0.3443], ["As", 0.3789, 0.1309, 0.3387], ["As", 0.1116, 0.8614, 0.3438], ["As", 0.3876, 0.6365, 0.3425], ["As", 0.6117, 0.376, 0.3429], ["As", 0.9064, 0.1146, 0.3425], ["As", 0.6173, 0.8683, 0.3408], ["As", 0.8886, 0.6269, 0.3364], ["Ga", 0.0099, 0.2494, 0.304], ["In", 0.2424, 0.9937, 0.305], ["Ga", 0.0019, 0.7532, 0.3018], ["In", 0.254, 0.5002, 0.3049], ["Ga", 0.4999, 0.252, 0.3027], ["In", 0.7537, 0.0035, 0.305], ["Ga", 0.4995, 0.7528, 0.3024], ["In", 0.7466, 0.4993, 0.3031], ["As", 0.1151, 0.125, 0.266], ["As", 0.385, 0.375, 0.266], ["As", 0.1151, 0.625, 0.266], ["As", 0.385, 0.875, 0.266], ["As", 0.6151, 0.125, 0.266], ["As", 0.885, 0.375, 0.266], ["As", 0.6151, 0.625, 0.266], ["As", 0.885, 0.875, 0.266], ["Ga", 0.0, 0.0, 0.228], ["In", 0.25, 0.25, 0.228], ["Ga", 0.0, 0.5, 0.228], ["In", 0.25, 0.75, 0.228], ["Ga", 0.5, 0.0, 0.228], ["In", 0.75, 0.25, 0.228], ["Ga", 0.5, 0.5, 0.228], ["In", 0.75, 0.75, 0.228], ["As", 0.1151, 0.375, 0.19], ["As", 0.385, 0.125, 0.19], ["As", 0.1151, 0.875, 0.19], ["As", 0.385, 0.625, 0.19], ["As", 0.6151, 0.375, 0.19], ["As", 0.885, 0.125, 0.19], ["As", 0.6151, 0.875, 0.19], ["As", 0.885, 0.625, 0.19], ["Ga", 0.0, 0.25, 0.152], ["In", 0.25, 0.0, 0.152], ["Ga", 0.0, 0.75, 0.152], ["In", 0.25, 0.5, 0.152], ["Ga", 0.5, 0.25, 0.152], ["In", 0.75, 0.0, 0.152], ["Ga", 0.5, 0.75, 0.152], ["In", 0.75, 0.5, 0.152], ["As", 0.1151, 0.125, 0.114], ["As", 0.385, 0.375, 0.114], ["As", 0.1151, 0.625, 0.114], ["As", 0.385, 0.875, 0.114], ["As", 0.6151, 0.125, 0.114], ["As", 0.885, 0.375, 0.114], ["As", 0.6151, 0.625, 0.114], ["As", 0.885, 0.875, 0.114], ["Ga", 0.9933, 0.0009, 0.0766], ["In", 0.2481, 0.2541, 0.0756], ["Ga", 0.9992, 0.4984, 0.077], ["In", 0.2486, 0.7482, 0.0767], ["Ga", 0.5025, 0.005, 0.077], ["In", 0.7417, 0.2561, 0.0746], ["Ga", 0.4992, 0.5027, 0.0757], ["In", 0.7506, 0.7478, 0.0758], ["As", 0.1064, 0.3754, 0.0379], ["As", 0.4032, 0.1436, 0.0404], ["As", 0.1062, 0.8693, 0.0402], ["As", 0.3684, 0.6108, 0.0382], ["As", 0.6184, 0.3927, 0.0357], ["As", 0.8688, 0.1146, 0.0384], ["As", 0.6175, 0.8804, 0.0391], ["As", 0.8838, 0.6148, 0.0383], ["Ga", 0.0084, 0.2222, 0.0064], ["In", 0.2531, 0.0108, 0.0169], ["Ga", 0.0243, 0.7171, 0.0039], ["In", 0.2367, 0.484, 0.9936], ["Ga", 0.4747, 0.2983, 0.9988], ["In", 0.7694, 0.9667, 0.9953], ["Ga", 0.4643, 0.7698, 0.0133], ["In", 0.7798, 0.4821, 0.9929], ["O", 0.8085, 0.8924, 0.7832], ["O", 0.0838, 0.0607, 0.6165], ["O", 0.1343, 0.554, 0.7601], ["O", 0.475, 0.5997, 0.4896], ["Nb", 0.3517, 0.889, 0.4425], ["Nb", 0.9745, 0.6191, 0.8533], ["Nb", 0.4528, 0.4747, 0.4635], ["Nb", 0.6027, 0.5422, 0.7492], ["O", 0.4529, 0.8233, 0.4722], ["O", 0.0519, 0.4914, 0.8898], ["O", 0.0522, 0.0073, 0.4206], ["O", 0.8825, 0.7054, 0.8242], ["O", 0.1629, 0.2919, 0.6061], ["O", 0.3373, 0.6902, 0.7491], ["O", 0.5189, 0.0065, 0.5805], ["Nb", 0.3647, 0.0377, 0.5532], ["O", 0.1493, 0.4484, 0.9444], ["Nb", 0.0966, 0.9642, 0.8143], ["O", 0.6031, 0.1207, 0.3913], ["O", 0.9997, 0.2151, 0.9577], ["O", 0.6973, 0.2029, 0.5923], ["Nb", 0.1706, 0.3818, 0.8994], ["O", 0.114, 0.6855, 0.85], ["O", 0.2517, 0.6284, 0.9083], ["Nb", 0.4677, 0.752, 0.5193], ["O", 0.8096, 0.7587, 0.7256], ["O", 0.9231, 0.5003, 0.9567], ["O", 0.3548, 0.7056, 0.8565], ["Nb", 0.3898, 0.9205, 0.949], ["O", 0.0849, 0.8667, 0.7818], ["O", 0.4333, 0.2854, 0.4167], ["O", 0.6092, 0.4092, 0.4503], ["O", 0.7412, 0.3922, 0.6249], ["O", 0.551, 0.2336, 0.9612], ["O", 0.7406, 0.2928, 0.4185], ["O", 0.1724, 0.102, 0.8012], ["O", 0.5968, 0.1699, 0.4649], ["Nb", 0.6783, 0.0635, 0.5745], ["O", 0.5872, 0.6723, 0.7154], ["O", 0.4864, 0.7596, 0.9648], ["O", 0.6652, 0.0593, 0.8139], ["O", 0.6998, 0.2566, 0.8961], ["O", 0.0628, 0.0075, 0.9216], ["O", 0.4785, 0.764, 0.6094], ["Nb", 0.4666, 0.399, 0.8172], ["Nb", 0.2196, 0.7746, 0.8804], ["Nb", 0.5843, 0.2364, 0.4229], ["O", 0.9329, 0.355, 0.755], ["O", 0.8447, 0.9067, 0.9044], ["Nb", 0.1391, 0.1414, 0.5847], ["O", 0.4149, 0.5891, 0.6488], ["Nb", 0.8185, 0.7304, 0.7755], ["O", 0.6702, 0.5916, 0.3984], ["Nb", 0.7099, 0.7148, 0.6898], ["O", 0.6793, 0.663, 0.7792], ["O", 0.5279, 0.9764, 0.9364], ["O", 0.4857, 0.4992, 0.8525], ["Nb", 0.872, 0.2514, 0.7184], ["O", 0.1348, 0.3498, 0.7858], ["O", 0.4712, 0.974, 0.6518], ["O", 0.7267, 0.2618, 0.6942], ["Nb", 0.9041, 0.1422, 0.5199], ["Nb", 0.295, 0.5517, 0.7491], ["Nb", 0.3872, 0.5834, 0.885], ["O", 0.6654, 0.3749, 0.5432], ["Nb", 0.3096, 0.2864, 0.5048], ["O", 0.2013, 0.2338, 0.9196], ["O", 0.9681, 0.1691, 0.6976], ["O", 0.1015, 0.5852, 0.3997], ["O", 0.2754, 0.4944, 0.7029], ["Nb", 0.4412, 0.6086, 0.5979], ["O", 0.8532, 0.8729, 0.399], ["O", 0.3497, 0.2765, 0.8193], ["Nb", 0.6311, 0.2664, 0.5067], ["Nb", 0.8119, 0.0503, 0.7961], ["O", 0.8889, 0.3954, 0.6887], ["O", 0.3195, 0.1537, 0.5905], ["O", 0.2806, 0.3323, 0.5473], ["O", 0.2496, 0.9961, 0.463], ["O", 0.3307, 0.485, 0.5953], ["Nb", 0.6841, 0.9358, 0.9132], ["O", 0.7747, 0.3188, 0.9695], ["O", 0.4819, 0.3373, 0.4985], ["O", 0.9338, 0.9367, 0.9743], ["O", 0.1767, 0.1992, 0.4215], ["O", 0.9574, 0.7284, 0.9597], ["O", 0.9105, 0.6002, 0.765], ["O", 0.1251, 0.623, 0.9798], ["O", 0.6568, 0.8213, 0.6587], ["Nb", 0.631, 0.3686, 0.5905], ["Nb", 0.1263, 0.1269, 0.9464], ["O", 0.8734, 0.433, 0.3913], ["O", 0.4619, 0.4917, 0.73], ["O", 0.7358, 0.0664, 0.9498], ["O", 0.9491, 0.0151, 0.8232], ["O", 0.0077, 0.1847, 0.553], ["Nb", 0.0066, 0.4749, 0.7755], ["O", 0.8182, 0.1951, 0.8304], ["O", 0.8247, 0.5318, 0.4576], ["O", 0.6029, 0.7748, 0.5335], ["O", 0.5683, 0.274, 0.8341], ["O", 0.3325, 0.8517, 0.9106], ["O", 0.2666, 0.7761, 0.4253], ["O", 0.6334, 0.7943, 0.8974], ["O", 0.9873, 0.0902, 0.4831], ["O", 0.4429, 0.5283, 0.4183], ["O", 0.3496, 0.3461, 0.6508], ["O", 0.4283, 0.9565, 0.4071], ["Nb", 0.6933, 0.2219, 0.9432], ["O", 0.7033, 0.8379, 0.9577], ["O", 0.3897, 0.8906, 0.5354], ["O", 0.3949, 0.6579, 0.5536], ["O", 0.2066, 0.0234, 0.5534], ["O", 0.1279, 0.2913, 0.8579], ["O", 0.104, 0.791, 0.9146], ["Nb", 0.4142, 0.4663, 0.6779], ["O", 0.1824, 0.2095, 0.4898], ["Nb", 0.6801, 0.1798, 0.8502], ["O", 0.9274, 0.6549, 0.8984], ["O", 0.2795, 0.0349, 0.9559], ["O", 0.9759, 0.4872, 0.8234], ["O", 0.6004, 0.1478, 0.5327], ["Nb", 0.1951, 0.2532, 0.8161], ["O", 0.3631, 0.377, 0.9799], ["O", 0.3079, 0.4304, 0.884], ["O", 0.3592, 0.8781, 0.9973], ["O", 0.505, 0.6088, 0.9151], ["O", 0.8066, 0.0398, 0.5422], ["Nb", 0.1277, 0.0955, 0.4529], ["Nb", 0.0293, 0.5801, 0.9366], ["Nb", 0.556, 0.8966, 0.6254], ["O", 0.6885, 0.5936, 0.9618], ["O", 0.3582, 0.4806, 0.7912], ["O", 0.5846, 0.439, 0.7872], ["Nb", 0.7408, 0.4106, 0.6744], ["O", 0.7998, 0.2474, 0.5024], ["O", 0.7068, 0.9669, 0.61], ["O", 0.1374, 0.1297, 0.9972], ["O", 0.6557, 0.0431, 0.8802], ["Nb", 0.6135, 0.7063, 0.9405], ["O", 0.5666, 0.422, 0.6734], ["O", 0.4897, 0.3086, 0.5945], ["Nb", 0.75, 0.4707, 0.4251], ["O", 0.3059, 0.4173, 0.4733], ["O", 0.7524, 0.5852, 0.6677], ["O", 0.3832, 0.1364, 0.517], ["O", 0.7119, 0.4725, 0.7268], ["O", 0.1805, 0.9027, 0.8529], ["Nb", 0.3171, 0.3274, 0.6034], ["O", 0.5733, 0.5277, 0.5922], ["O", 0.8277, 0.1352, 0.7572], ["Nb", 0.9688, 0.8725, 0.9326]]}, "definitions": "The barrier for holes is the channel's valence edge less the insulator's, and that for electrons is the insulator's conduction edge less the channel's. By our own rule, the glass's valence edge passes over one filled level for every 20 anions, which in oxides usually puts it 0.2 to 0.7 eV under the highest, and with nitrogen can put it further. Its conduction edge passes over up to as many empty levels that are spread over fewer than ten atoms.", "run_times": ["r²SCAN and HSE06 on the channel's crystal in our DFT code (8 atoms): 279 s on 16 vCPUs (AMD EPYC).", "melt, quench and vibrations of the glass with PET-MAD, 6 runs (98 atoms): 1,696 to 1,790 s each on 4 vCPUs (Intel Xeon).", "r²SCAN relaxation of the glass in our DFT code, 6 runs (98 atoms): 217 to 749 s each on 16 vCPUs (AMD EPYC, Intel Xeon).", "levels of the glass in our DFT code, once with HSE06 and twice with dielectric-dependent PBE0, 6 runs (98 atoms): 242 to 459 s each on 16 vCPUs (AMD EPYC).", "melt and quench of the insulator on the channel with PET-MAD, 10 runs (240 atoms): 954 to 1,550 s each on 16 vCPUs (AMD EPYC, Intel Xeon).", "r²SCAN relaxation of the stack in our DFT code, 10 runs (240 atoms): 409 to 999 s each on 16 vCPUs (AMD EPYC, Intel Xeon)."]}